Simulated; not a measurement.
{"formula": "La3Ir2Ga3", "space_group": "Cmcm", "property": "Bader charges", "method": {"name": "r²SCAN, with Bader's analysis of the density", "program": "our DFT code", "known_error": "In our tests on over 100 crystals, our DFT code's and VASP's mean charges of an element differed by 0.01 e in the median, and by about 0.3 e at most, in perchlorates, where our DFT code's match a calculation with all the electrons."}, "notes": ["Sites are numbered by element in the order of the structure's list, and are given only where an element's atoms differ by 0.05 e or more.", "A Bader charge is not an oxidation state: in a salt it's usually smaller, and in an alloy it also counts how the atoms share the space.", "Our own script averages the atoms' charges, and gives any maximum of the density on a bond between two like atoms of a non-metal or metalloid to those atoms.", "Electrons between the atoms, as in an electride, count as an atom's unless the density has a maximum there.", "The values leave out spin–orbit coupling."], "values": {"mean_charges_e": {"La": 1.38, "Ir": -1.64, "Ga": -0.29}, "charges_of_unlike_sites_e": {"Ga1": -0.81, "Ga2": -0.03}, "mean_basin_volumes_Å3": {"La": 23.2, "Ir": 26.5, "Ga": 20.6}}, "structure": {"cell": {"a": 4.251, "b": 11.056, "c": 15.682}, "sites": [["La", "4c", 0, 0.1616, 0.25], ["La", "8f", 0, 0.4396, 0.1055], ["Ir", "8f", 0, 0.2752, 0.6126], ["Ga", "4c", 0, 0.8646, 0.25], ["Ga", "8f", 0, 0.1623, 0.0343]], "relaxed_in": "r²SCAN", "starting_structure": "a calculated one from the Alexandria database"}, "ground_state": {"method": "r²SCAN", "program": "our DFT code", "energy_above_hull_meV_per_atom": 35, "magnetic_order": "none"}, "run_times": {"this_property": ["Our DFT code, r²SCAN single point with Bader charges (16 atoms, 288 k-points): 26 s on 16 vCPUs (AMD EPYC)."]}}